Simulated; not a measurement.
{"formula": "NpB2O6", "space_group": "C2", "property": "Mössbauer parameters", "of": {"nucleus": "237Np"}, "method": {"name": "r²SCAN+rVV10", "program": "dft", "known_error": "In our tests its isomer shifts missed 6 measured ones by 6 mm/s on average, of a range of 92."}, "notes": ["The parameters are for atoms at rest. They are calculated with harder PAW data than usual. Velocities are for the γ ray of 59.54 keV. The coupling is eQVzz, for the ground level's tabulated quadrupole moment Q of +3886 mb (Stone, IAEA, INDC(NDS)-0833, 2021).", "The isomer shift is against NpAl₂, from the density at the nucleus by a straight line that is fitted to the measured shifts of 6 sites. So few sites, of which only one is in a metal, make the known error itself unsure. The one of Np(VI) was missed by 16 mm/s when it was left out of the fit. We haven't compared this nucleus's calculated couplings with measured ones.", "Spin–orbit coupling is left out, which can move the gradients at and beside Np. In our tests it moved some heavy elements' by next to nothing, and Bi's in Bi₂Se₃ by over half.", "The gradients are those of the magnetic state, whose order, uneven filling of the orbitals or slight distortion can give a site a gradient or an asymmetry that the structure's symmetry forbids.", "The remaining notes are on the crystal's structure and ground state.", "A partly filled 5f shell has several states in r²SCAN, and a calculation can end in one that is up to 0.1 eV per atom above the lowest, with another gap and another ranking of the magnetic orders.", "The ground state's moments on neptunium are the spins alone, without the orbital moments that spin–orbit coupling brings. The real moments on neptunium, and their order, may be quite different, or they may vanish.", "r²SCAN puts the filled 5f levels of neptunium too high and the empty ones too low, so the real gap may be much wider than r²SCAN's, as it was by 1.5 to 2 eV in our tests of three dioxides.", "With spin–orbit coupling a gap in r²SCAN+rVV10 is usually too narrow, so it needn't be nearer the real one than the gap without.", "r²SCAN+rVV10 can choose the wrong magnetic order, or give one to a crystal that really has none."], "caution": "The crystal's structure or ground state is in some doubt; see the notes after the results.", "values": {"sites": {"Np": {"isomer_shift_mm_per_s": -43, "quadrupole_coupling_mm_per_s": null}}}, "structure": {"cell": {"a": 10.246, "b": 4.152, "c": 5.551, "beta": 108.33}, "sites": [["Np", "2a", 0, 0, 0], ["B", "4c", 0.1988, 0.5941, 0.3988], ["O", "4c", 0.0946, 0.4833, 0.2076], ["O", "4c", 0.1134, 0.9952, 0.821], ["O", "4c", 0.2148, 0.9251, 0.4009]], "relaxed_in": "r²SCAN+rVV10", "starting_structure": "a guess, made by putting other elements into another crystal's structure, and relaxing or resizing it with learned potentials"}, "ground_state": {"method": "r²SCAN+rVV10", "program": "dft", "energy_above_hull_meV_per_atom": 0, "magnetic_order": "antiferromagnetic", "kind_of_order_is_decided_in_this_method": false}, "notes_on_the_results": {"notes": ["At Np the calculation gives a quadrupole coupling eQVzz of +212.10 mm/s, from Vzz = +108 towards a neighbouring O and η = 0.52, with Vzz in 10²¹ V/m².", "No quadrupole coupling is given as a value, since the f shell may be partly filled, and this calculation can't be relied on for which of its orbitals are filled.", "No hyperfine field is given, since at Np it usually comes mostly from the 5f electrons' orbital moment, which needs spin–orbit coupling.", "The remaining notes are on the crystal's structure and ground state.", "The magnetic order is undecided, since the lowest states are too close to rank with confidence.", "The gap depends on the order: in r²SCAN+rVV10 and on the same k-points, another state, with a net moment of 1.0 μB per formula unit, has a gap that is 0.12 eV narrower."]}, "run_times": {"this_property": ["r²SCAN+rVV10 single point with electric field gradients (18 atoms, 192 k-points, spin-polarised, 800 eV cutoff): 8.2 min on 16 vCPUs (Intel Xeon)."]}}